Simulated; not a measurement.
{"formula": "Sc3Se2S2", "space_group": "C2/m", "property": "electron–phonon coupling and superconductivity", "method": {"name": "Harmonic phonons and their coupling to the electrons by linear response in r²SCAN, without spin–orbit coupling, and then the isotropic Eliashberg equations, with an assumed μ* of 0.13, the conventional value (arXiv:cond-mat/9604124), which we take at the phonons' root mean square energy", "program": "dft", "known_error": "In our tests on 39 superconductors it gave 0.3 to 5.5 times the measured transition temperature, and typically 1.3 times, on 20 its λ was typically 1.5 times the value inferred from experiment, and a few metals that hardly superconduct, or don't, got transitions of up to 12 K."}, "notes": ["The mesh of phonons stands for a supercell 11 Å wide. The electrons' smearing of 0.4 eV, with which the phonons were calculated, can hide a weak charge-density wave. For the sums over the Fermi surface, the phonons and their coupling were interpolated onto a much denser mesh.", "A transition temperature of zero means that none was found down to 0.1 K."], "caution": "Some of these results are doubtful; see the notes after them.", "structure": {"cell": {"a": 12.345, "b": 3.723, "c": 6.575, "beta": 99.48}, "sites": [["Sc", "2a", 0, 0, 0], ["Sc", "4i", 0.2448, 0, 0.7498], ["Se", "4i", 0.1234, 0, 0.3737], ["S", "4i", 0.3726, 0, 0.1114]], "relaxed_in": "r²SCAN", "starting_structure": "a calculated one from the Alexandria database"}, "values": {"electron_phonon_coupling_lambda": 0.24, "lambda_by_the_element_that_moves": {"Sc": 0.11, "Se": 0.07, "S": 0.06}, "three_lowest_branches_share_of_lambda_percent": 12, "most_strongly_coupled_share_of_the_zone_that_gives_half_of_lambda_percent": 36, "superconducting_temperature_K": 0.0, "superconducting_temperature_at_other_mu_star_K": {"0.10": 0, "0.16": 0}, "superconducting_temperature_anisotropic_K": 0.0, "sommerfeld_coefficient_with_phonon_enhancement_mJ_per_K2_per_mol_of_formula_units": 5.8, "states_of_both_spins_at_fermi_level_per_eV_per_atom": 0.28, "plasma_energy_eV": 3.1, "root_mean_square_fermi_speed_1e6_m_per_s": 0.53, "coupling_weighted_logarithmic_mean_phonon_energy_meV": 22, "coupling_weighted_root_mean_square_phonon_energy_meV": 26, "lambda_times_mean_square_phonon_energy_meV2": 150, "phonon_energy_below_which_half_of_lambda_lies_meV": 24, "highest_phonon_energy_meV": 40}, "ground_state": {"method": "r²SCAN", "program": "dft", "energy_above_hull_meV_per_atom": 3, "magnetic_order": "none"}, "notes_on_the_results": {"notes": ["With an eighth of the points on the mesh for the Fermi surface, λ comes out within 1%. The full mesh's density of states is within 3% of the converged one. The phonons' own mesh wasn't refined. The phonons were calculated directly at none of the wavevectors that would double the primitive cell, so an instability there could be missed."]}, "run_times": {"this_property": ["r²SCAN single point (7 atoms, 72 k-points): 7 s on 4 vCPUs (AMD EPYC).", "r²SCAN single point (7 atoms, 640 k-points): 8 s on 16 vCPUs (AMD EPYC).", "r²SCAN relaxation (7 atoms, 270 k-points, 2 steps): 8 s on 16 vCPUs (AMD EPYC).", "r²SCAN DFPT electron–phonon coupling with its ground state, Boltzmann resistivity and Eliashberg equations (7 atoms, 243 k-points, 9-point q-mesh, 4,608-point fine k- and q-mesh): 38 min on 60 vCPUs (Intel Xeon).", "Together these used 38 vCPU-hours."]}}